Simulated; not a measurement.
{"fragment": "N2O", "formula": "N2O", "covered_by": "O*, 12 in the cell, or 10.7 a nm²", "face": "Mo(110)", "about": "Part of a network of reactions for the thermal atomic layer deposition of Mo on itself. The slab was cut from the crystal at rev-vdW-DF2's lattice (a = 3.149 Å), and is 6.7 Å thick, with its lowest 50% of atoms held. In rev-vdW-DF2's tests of this slab with Cl, CO and an adatom, a finer k-mesh than the energies' moved an energy of adsorption by up to 0.03 eV (1.5%), a wider cell (where the site was the same) by 0.02 eV (0.8%), and more held layers by 0.02 eV (0.9%), where the percentages are of those energies' mean size. ", "method": "Plane-wave PAW DFT in our DFT code. rev-vdW-DF2 made the structures and vibrations, from starts that learned potentials proposed, and r²SCAN+rVV10, optB88-vdW and RPBE are single points on those structures. optB88-vdW is close kin to rev-vdW-DF2, so their agreement shows little. RPBE has no dispersion, so it binds large fragments too weakly, to the slab and to each other. A star marks what is adsorbed. Energies are electronic, with no zero-point energy unless they say so. PET-MAD ran with D3 dispersion. The slab is Mo64, with its lowest 32 atoms held, in a cell of 1.12 nm² by 25 Å, with a dipole correction. Its k-mesh is 2×2 shifted for structures and 3×3 for energies, which are extrapolated from a Gaussian smearing of 0.2 eV. Each energy had a search for lower electronic states. rev-vdW-DF2's also tested for a magnet, and the other methods have spin only where it found one. In a bond or a structure the slab's atoms are marked (s) and the layer's (l), and z is from the slab's highest atom under the layer alone. Atoms count as bonded within 1.22 times the sum of their covalent radii plus 0.1 Å, and hollows of different stacking aren't told apart. Wavenumbers are with the slab held still, so by the reduced mass the stretch of a bond to one of its atoms is too low, by up to about half where that atom is much the lighter. The layer is held still too, so the stretch of a heavy atom's bond to one of its light atoms can be several times too low. The layer's copies are spectators, and whatever the equation names is added to them. Every structure has that same count, which stay whole on the slab but are arranged anew, and its energy is taken against the layer alone, as its own search arranged it, which needn't be the lowest way. What is added can squeeze the spectators into the rest of a small cell, which can cost more than on a wide face at this coverage. Only a metal atom that is added, bare or in a complex, may bond to spectators, and not if one of its ligands is their like. Any other bond to one counts as another species, and so as another step. Whether such a layer would form, or last at a process's temperature, isn't tested here.", "the_layer_alone_in_rev-vdW-DF2": {"copies_by_their_bonds": {"O to 3 Mo": 11, "O to 4 Mo": 1}}, "known_errors": ["Against 9 binding energies of H, O and small molecules on Ru, Rh and Ir, derived from measurements, the mean absolute error was 0.33 eV (29% of the mean size) in rev-vdW-DF2, 0.49 (43%) in r²SCAN+rVV10, 0.33 (29%) in optB88-vdW and 0.29 (25%) in RPBE. In rev-vdW-DF2, all of them were too strong. RPBE's error is mostly that of NH₃ and two alkanes, which it binds too weakly or not at all. In rev-vdW-DF2, 7 differences between them of over 0.2 eV (0.61 on average) were 25% off, and 100% had the right sign. So rev-vdW-DF2 missed our pass mark (0.2 eV and 25%, with differences under 50% off and 85% right in sign). Trends between faces are barely tested. No measured case had a halogen, a precursor or a large ligand, or was on Mo or a compound.", "That check is of clean faces. Among spectators only two values were checked, water's binding among O on Ru and CO's barrier to burning among O on Rh (with 0.44 of a layer, against the measured 0.5), and the mean absolute error was 0.18 eV (20% of the mean size) in rev-vdW-DF2, 0.33 (37%) in r²SCAN+rVV10, 0.18 (21%) in optB88-vdW and 0.27 (30%) in RPBE. These are too few for a pass.", "A lower arrangement may exist. A fragment that is no step's reactant has seldom had such a start.", "Of 161 random states and tops on covered faces, a search twice as long from another seed found one lower by over 0.1 eV for 29 (18%), by 1.12 eV at most, and only a higher one for 25. It found one for 1 of the 2 that had none.", "In 14 random cases with no spin in the narrower cells, VASP's r²SCAN+rVV10 gave the saddles' heights over their two ends within 0.008 eV of this program's on average (1.0% of their mean size), and 0.04 eV at worst."], "search": "The learned potential PET-MAD relaxed 56 starts, and then 32 changes to the lowest. The starts brought the free molecule down onto the layer or into a hole in it, or took its poses from the clean face, so a lower form may lie behind a barrier. Some were set aside, as it broke up (8 starts). Another learned potential relaxed the lowest again. DFT relaxed 7 of the proposed structures. The given state is from one that was taken from the path of a step.", "reaction": "N2O(g) → N2O*", "its_energy_eV": {"covered": {"rev-vdW-DF2": -1.71, "r²SCAN+rVV10": -1.93, "optB88-vdW": -1.61, "RPBE": -0.51, "range": "1.42 eV, 99% of their mean size (0.32 eV without RPBE)", "signs": "agree"}}, "entrance": "PET-MAD pressed the molecule through the layer onto the slab and lifted it off in several ways, and DFT relaxed only the highest point of the lowest one or two, with the height of its centre held and springs that keep its bonds from stretching far, which can raise it. A point whose layer then moved by over 0.8 Å is passed over, so the easiest way in may be lower. It lay 2.9 Å from the slab, and at -0.28 eV against the free molecule in rev-vdW-DF2. So no clear barrier over the gas was seen, but the potential may hide one further in. The layer moved by up to 0.3 Å in that relaxation, so a point further in may lie higher.", "in_rev-vdW-DF2": {"bonded": "N to 3 Mo; N to 2 Mo; O to 1 Mo", "bonds_to_the_slab_Å": {"N1–Mo(s)": [2.02, 2.04, 2.34], "N2–Mo(s)": [2.16, 2.21], "O3–Mo(s)": [2.02]}, "own_bonds_Å": {"N1–N2": 1.33, "N2–O3": 1.41}, "bader_charge_e": -1.44, "bader_charges_e": {"N1": -0.75, "N2": -0.13, "O3": -0.56}, "work_function_eV": {"the_layer_alone": 5.94, "with_it": 6.34}, "wavenumbers_cm-1": "197 245 320 383 433 453 725 801 1053", "to_the_nearest_spectators_Å": ["N2–O(l) 2.59", "N2–O(l) 3.08", "N1–O(l) 3.18"], "structure_Å": "N1 0.00 0.00 1.03; N2 -0.47 1.16 1.50; O3 0.57 2.03 1.87; Mo(s) 1.44 -0.78 -0.16; Mo(s) 0.73 1.89 -0.13; Mo(s) -1.31 -1.03 -0.14; Mo(s) -2.06 1.72 0.07; O(l) -1.65 3.42 1.10; O(l) -3.51 0.81 1.12; O(l) 2.70 -1.68 1.06"}, "notes": ["On the clean face it relaxed to N2* + O*."], "doubts": ["Some of these results are doubtful; see the notes after them."], "notes_on_the_results": {"doubts": ["In rev-vdW-DF2 3 of 7 starts of N2O* didn't stay as they were. The lowest of those became N2* + O*, 2.54 eV below the given state, which may be short-lived.", "On PET-MAD 8 of 56 starts of N2O* broke up, so it may split where it reaches the slab, as most of those starts put it in a ready hole in the layer. Its state is only the lowest that stayed whole."]}, "run_times": ["a search for a fragment's layers with the learned potential PET-MAD (89 atoms): 1,288 s on 16 vCPUs (AMD EPYC).", "anneals by molecular dynamics, and relaxations with a learned potential, and not DFT (76 atoms): 125 s on one shared H100.", "relaxations with a learned potential, and not DFT, 2 runs (76 to 79 atoms): 2 s each on one shared H100.", "rev-vdW-DF2 relaxation of a slab in our DFT code, 12 runs (76 to 79 atoms): 40 to 457 s each on 16 vCPUs (AMD EPYC, Intel Xeon).", "rev-vdW-DF2 single point on a slab in our DFT code, with a search for lower electronic states, 5 runs (76 to 79 atoms): 20 to 627 s each on 16 vCPUs (AMD EPYC, Intel Xeon).", "a search for a fragment's poses with the learned potential PET-MAD (67 atoms): 565 s on 16 vCPUs (AMD EPYC).", "a search for a fragment's poses among spectators with the learned potential PET-MAD (79 atoms): 399 s on 16 vCPUs (Intel Xeon).", "r²SCAN+rVV10 single point on a slab in our DFT code, with a search for lower electronic states, 3 runs (76 to 79 atoms): 150 to 198 s each on 16 vCPUs (AMD EPYC).", "optB88-vdW single point on a slab in our DFT code, with a search for lower electronic states, 3 runs (76 to 79 atoms): 67 to 78 s each on 16 vCPUs (AMD EPYC, Intel Xeon).", "RPBE single point on a slab in our DFT code, with a search for lower electronic states, 3 runs (76 to 79 atoms): 35 to 101 s each on 16 vCPUs (AMD EPYC, Intel Xeon).", "rev-vdW-DF2 force constants of an adsorbate by finite differences in our DFT code (79 atoms): 313 s on 16 vCPUs (Intel Xeon).", "rev-vdW-DF2 relaxation with a molecule's height held in our DFT code, with the learned potential PET-MAD choosing the steps, 2 runs (79 atoms): 112 to 134 s each on 16 vCPUs (AMD EPYC)."]}